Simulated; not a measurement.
{"formula": "Y4GeTe4", "space_group": "C2/m", "property": "point defect", "of": {"defect": "Te on Ge's site"}, "method": {"name": "HSE06 supercell at one k-point, with the atoms held where r²SCAN+rVV10 left them after a search in PBEsol, and corrected for its size", "program": "VASP 6.6.1, with our DFT code for the band gap and the permittivities, and pydefect 0.10.1 for the correction", "known_error": "This sort of defect wasn't checked systematically, but donors' levels deeper than 0.1 eV were 0.3 eV from measured ones on average, and anion vacancies' 0.5 eV; those tests had no host whose gap r²SCAN closes."}, "notes": ["Charges from +2 to 0 were calculated, in a supercell of 54 atoms whose images lie 11.3 Å apart. There, at one mean-value k-point, away from Γ, VASP relaxed ten defect structures with PBEsol, and then, with r²SCAN+rVV10, the best at each charge that the defect held. A relaxation stops, often at its first step in the second functional, once it is predicted to gain under 4 meV more in the first or 8 meV in the second, and that gain is counted. One that runs out of steps may have up to 50 meV left. The size correction (after Kumagai and Oba) uses a static permittivity of 17 to 24 by axis, from our DFT code's perturbation theory with r²SCAN. That functional gives this crystal next to no gap, so the permittivity is a rough one, from a coarse k-mesh that avoids the points of high symmetry.", "A shallow level's depth isn't the hybrid's own, since the model takes its mass and permittivity from the study in r²SCAN."], "caution": "Some of these results are doubtful; see the notes after them.", "values": {"host_band_gap_eV": 0.17, "stable_charges": [2, 1, 0], "further_charges_may_be_stable": true, "transition_levels": [{"charges": "+2/+1", "above_valence_band_eV": 0.14, "below_conduction_band_eV": 0.03, "kind": "shallow donor"}, {"charges": "+1/0", "above_valence_band_eV": 0.17, "below_conduction_band_eV": 0.0, "kind": "shallow donor"}]}, "structure": {"cell": {"a": 14.326, "b": 4.29, "c": 10.53, "beta": 120.02}, "sites": [["Y", "4i", 0.1922, 0, 0.2917], ["Y", "4i", 0.4102, 0, 0.0944], ["Ge", "2a", 0, 0, 0], ["Te", "4i", 0.1945, 0, 0.7979], ["Te", "4i", 0.3987, 0, 0.5952]], "relaxed_in": "r²SCAN+rVV10", "starting_structure": "a guess, made by putting other elements into another crystal's structure, and relaxing or resizing it with learned potentials"}, "ground_state": {"method": "r²SCAN+rVV10", "program": "our DFT code", "energy_above_hull_meV_per_atom": 0, "magnetic_order": "none"}, "notes_on_the_results": {"notes": ["VASP then ran HSE06 on two of the defect's structures and on the perfect cell, with the atoms held. Those are the states that were stable in r²SCAN or might become so, and the hybrid hasn't tested any other charge. The valence-band top is the perfect cell's highest level, moved by r²SCAN's step from its k-point to the true top, and the gap of 0.2 eV is HSE06's by our DFT code. Spin–orbit coupling is left out, and may narrow that gap by up to a few tenths of an eV.", "As the Fermi level rises through the gap, the defect's charge goes from +2 to +1, then 0. (+2/+1) is shallow: no deeper state of its electron was found, and a hydrogen-like model with a calculated band mass of 0.25 free-electron masses binds it by roughly 0.032 eV. (+1/0) is shallow: no deeper state of its electron was found, and a hydrogen-like model with a calculated band mass of 0.25 free-electron masses binds it by under 0.01 eV. No negative state was found to be stable in the gap.", "Counting from the valence-band top, the study from r²SCAN+rVV10's energies, in the same gap, has (+2/+1) shallow, about 0.032 eV from the conduction-band bottom by a hydrogen-like model; (+1/0) shallow, under 0.01 eV from the conduction-band bottom by a hydrogen-like model.", "At a charge of +2, it has 6 Y at 3.11 to 3.14 Å, where Ge had 6 Y at 2.92 Å.", "In HSE06 some of the charge is in a band at a charge of +1, so that state is left out.", "No run was made at a negative charge, since the search stops where PBEsol shows no level of the defect's own for more electrons, so such a state isn't ruled out.", "These further numbers aren't settled. A state at a charge of +1 isn't counted, since some of the charge is in a band. If it is counted, then by HSE06's own states, at +2 and +1, (+2/+1) lies 0.07 eV below the conduction-band bottom. The energy of so spread an electron depends on the cell. At its one k-point, the perfect crystal's lowest empty level lies 0.25 eV above the conduction-band bottom, and the electron gains up to 0.08 eV by exchange with itself.", "With so narrow a gap in r²SCAN the bands are far from parabolic, so the band mass is rough, and so is a shallow level's depth. Only the nearest neighbours are listed, so longer bonds may be left out.", "In r²SCAN+rVV10 the crystal's bands meet or nearly do, so its step to the valence-band top is rough.", "The remaining notes are on the crystal's structure and ground state.", "The ground state's bands, in r²SCAN+rVV10, touch or overlap only slightly, and that functional can close a real gap."]}, "run_times": {"this_property": ["Our DFT code, r²SCAN single point (9 atoms, 36 k-points): 16 s on 4 vCPUs (Intel Xeon).", "Our DFT code, r²SCAN single point (9 atoms, 300 k-points): 16 s on 16 vCPUs (Intel Xeon).", "Our DFT code, r²SCAN single point with band energies, 2 runs (9 atoms, 180 k-points): 9 s (bands at 27 k-points) and 21 s (bands at 233 k-points) on 16 vCPUs.", "Our DFT code, r²SCAN single point with band energies (9 atoms, 81 k-points, bands at 4 k-points): 22 s on 4 vCPUs (Intel Xeon).", "Our DFT code, HSE06 single point with band energies, 2 runs (9 atoms, 81 k-points, bands at 5 k-points): 3.5 to 4.8 min each on 16 vCPUs.", "Our DFT code, r²SCAN DFPT permittivity and Born charges with their ground state (9 atoms, 30 k-points): 2.5 min on 16 vCPUs (Intel Xeon).", "Our DFT code, r²SCAN DFPT Γ-point phonons with their ground state (9 atoms, 30 k-points): 4.7 min on 16 vCPUs (AMD EPYC).", "pydefect, finite-size charge corrections, 8 runs: 2 to 3 s each on 4 vCPUs, summing to 17 s.", "Its runs, timed or not, include those on the perfect crystal, and the semilocal search for the defect's structures."]}}